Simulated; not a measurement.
{"film": "amorphous In–Al–Zn oxide (In:Al:Zn = 3:1:2)", "defect": "a proton", "series": "Protons in whole cells of amorphous oxides, from film to film", "method": "Plane-wave PAW DFT in our DFT code, at the one k-point (¼, ¼, ¼) and at the film's own fixed lattice. r²SCAN found the structures, with the middle of a smooth cutoff at 330 eV in the searches and then at 540 eV. HSE06, DD-PBE0 and HISS are single points at those structures, at 510 eV. DD-PBE0 has 1/ε∞ = 0.274 of exact exchange, by the film's calculated ε∞, and HISS is a double range-separated hybrid. An even number of electrons was relaxed without spin, and then tested for a lower magnetic state in r²SCAN, but not in the hybrids. \"HSE06, relaxed\" has each structure converged again in HSE06. The search alone was at the k-point (½, ½, ½). A site is named by the metals about its O in the perfect film. The proton was relaxed from three starts on every O, and from more on the lower ones, with no anneal of the film. The hydride was relaxed in holes throughout the cell, and again about the lowest. A minimum or a hop wasn't kept if its atoms that move over 0.5 Å are 20 or more, and form a chain across the cell, and so join their own images. A glass can relax for good when it's disturbed. So at low or limiting minima the defect was undone and the film relaxed, and any gain of over 0.05 eV was added back there, and at each minimum that is nearer to that film than to the first. That test can miss a gain, so a low site may still owe some of its depth to one. It can also find a gain that a form hadn't taken, which puts that form too high. At −1, H was also searched throughout the cell as a hydroxyl beside two electrons that metals trap, mostly by drawing two metals together as the O between them made way, or by making room for a lone pair on any Sn, Sb or Ge. That search was at (¼, ¼, ¼), and passed over any form whose undoing left the glass itself lower. Each such form has its own correction for images. It had no hops, so how fast it arises is unknown. Hops between those minima were then tried in rounds, the likeliest to carry the flow first, by nudged elastic bands or from guessed saddles, and each saddle was converged and relaxed down both sides. It gets the lesser of their gains, and lies no lower than either. A converged elastic band also joins its own ends, at its top, and a low one that failed to was run longer, with twice the images. A band can step over a narrow saddle or a gain, or pass through a minimum or a hop that spans the cell, and so may join its ends too low. The search paired only minima whose O lie within 3.5 Å in the perfect film, and tried at most two hops between two O. But the film can shift two O together, so a last stage also allowed pairs whose O lie further apart, and any hop that was guessed to be low. It tried those that were likely to lower the way across, in up to six rounds. The long-range barrier is the top of the lowest way that was found from a site to its own periodic image, over the cell's lowest site, without the zero-point energy. The diffusivity D is that of one defect in equilibrium on the whole periodic network, as the mean of three axes. The search aims at the lowest way in any direction, so D is often that of one channel, which repeats from cell to cell. Rates are from harmonic transition-state theory with quantum modes and no thermal expansion, times Skodje and Truhlar's tunnelling factor for a parabolic barrier. A prefactor is one saddle's rate divided by exp(−barrier/kT), so it includes the zero-point energy, which the barrier leaves out. Every method's rate has r²SCAN's prefactor, in which any other mode within 15 cm⁻¹ of zero counts as 15. The modes are the whole cell's, at the search's settings. A site's share of the time includes its vibrations' free energy, and a rate from the lowest site counts only for that site's share. Only the sites and saddles that matter most were converged at 540 eV, and have their own hybrids and modes. The rest keep the search's energies, moved as those moved on average, though a hybrid can reorder them by a few tenths of an eV. A step's free energy is never taken as lower than that of either end. Where unconverged minima more than halved D in that way, the weightiest were converged too. A missed hop would make D too low, and a missed deeper site too high. A real film also has rarer and deeper sites than one cell, and other defects that trap, so fewer defects should move more slowly there. A formation energy has the Fermi level at the same method's conduction edge, with the atoms at rest, counts O from ½O₂ and H from ½H₂, and has Kumagai and Oba's correction for a charge's images, as the mean over the cell's converged structures at that charge. The level is the Fermi level at which the lowest forms that were found at the two charges tie, wherever they lie in the cell. It's counted from that edge, so one in the gap is negative. D at the edge is for the Fermi level at the conduction edge, if the proton freely becomes the cell's lowest hydride or, where that was searched, its lowest hydroxyl beside two trapped electrons, which are assumed not to move. It counts H's own three modes in each. A hydride can in fact hop, which may raise it by several decades where the (+1/−1) level is in the gap, while a lower form at −1 would lower it. A metal counts as bonded to O and to H within 2.65 and 2.45 Å for In, 2.35 and 2.2 Å for Al and 2.5 and 2.25 Å for Zn. A bond to O is broken or made if it passes that by 0.15 Å on both sides.", "film's_making": "The film is modelled by 6 cubic and periodic cells of 154 atoms, with no surface and no hydrogen of their own. They're fully oxidised (In at +3, Al at +3, Zn at +2), so no cation dopes them, and they have no carriers. A learned potential cooled each from a melt, at 30 K/ps from 1,900 to 700 K, at no pressure. Its cations began mixed at random, and cells so small can't show whether they would separate. r²SCAN relaxed the cells to zero pressure, though a cube keeps a shear stress, mostly of 1 to 2 GPa, and aged them: it put a vacancy (neutral, and +2) or a proton at each O, or a hydride beside each metal atom, relaxed, undid that and relaxed again, and kept forms that were over 0.04 eV lower with no O–O or metal–metal bond. A wider search can still find lower ones. A sputtered or ALD film isn't made so, and its structure may differ.", "known_errors": "The following tests are of the same methods in amorphous In–Ga–Zn oxides, and not in this film. In six cells of different compositions, r²SCAN's search went on with more starts at every O and about 70% more hops, but within its limits on which minima it pairs. That moved the barrier by at most 0.04 eV (3%), and D at 300 °C by at most 0.4 of a decade. An anneal by a learned potential, of 32 ps at up to 900 K, then led to a deeper site in two, by 0.12 and 0.18 eV (9 and 15% of the barrier, and about a decade in D), or in all six, by up to 0.5, if changes that span the cell count. In 14 cells the lowest site and the two weightiest saddles were converged again in a cell eight times as large, in r²SCAN at the lower cutoff and with no new search. The heights of 27 saddles moved by 0.12 eV (root mean square; 9% of the mean barrier), and by up to 0.3, while 1 didn't converge. None of those cells was of lowered density. Some of a site's depth in a hybrid may be a gain of the film's that r²SCAN lacks. The remaining tests were of single hops in such films. At the full cutoff and with opposite finite differences, 12 hops' r²SCAN prefactors moved by 0.08 of a decade (root mean square; 20%), but the harmonic approximation itself wasn't tested. At the same structures, 31 r²SCAN barriers differed in VASP by 0.05 eV (root mean square; 6%). Against the RPA at the same structures, 36 barriers of defects with H were on average 12% lower in r²SCAN, and 7 to 8% in HSE06 and DD-PBE0, while HISS's scattered by 12%. For 24 of bare vacancies, the root mean square difference was 5% in HSE06 and DD-PBE0, 10% in r²SCAN and 14% in HISS.", "lab_check": "Nothing that this method gives for defects in this film has been checked against measurements. Against six measured amorphous oxides with Sn or Mg, HSE06's gaps were on average 31% too narrow, and HISS's and DD-PBE0's 12 and 15% off (root mean squares). What follows is of the same method in oxides of In, Ga and Zn alone. For H⁺ in crystalline In₂O₃, HSE06's diffusivity at 450 °C was 6 times the measured one, within our bar of 30 times, but its activation energy was 44% (0.21 eV) too high, which misses our bar of 25%. In amorphous InGaZnO₄, HSE06's diffusivity (a geometric mean of eight cells) was off from four measured ones by a factor of 12 (from the logarithms' root mean square), within the bar of 30, being about 12 times too low at 100 °C and 19 times too high at 400. Its activation energy was 54% (0.44 eV) over the slope through those four, which misses the bar of 25%, and the other methods' were 46 to 68% over. The search was widened after the first comparison, in which HSE06 had a factor of 14 and 61%. The four are from one study, by way of a later paper's figure, of films rich in H whose ratio we took to be 1:1:1, and don't lie on one line: deuterium's slope up to 200 °C is 0.89 eV, and H's from 300 °C is 1.29. In crystalline ZnO, where we set no bar as measured slopes disagree, HSE06's diffusivity at 300 °C was about 85 times two measured ones, which traps may lower. Models of films' anneals and transistors' drift that were built on like calculations have missed their tests against measurements.", "cell": {"name": "cell 2", "atoms": "In33 Al11 Zn22 O88", "side_Å": 12.54, "film's_density_g/cm³": 5.88, "defects_per_cm³": "5e+20"}, "search": "399 relaxations and 364 tried hops (4 of them in the last stage) gave 313 minima and 279 saddles that were kept. Of those, 4 sites and 9 tops were converged at 540 eV and kept, which in r²SCAN at 300 °C have 98% of the defect's time and 77% of the resistance. The main ones are given.", "lowest_sites": [{"site": "O 115 (InZn3)", "hydrogen": [{"nearest_O_Å": 0.984, "next_O_Å": 1.92, "between_those_O_Å": 2.9, "nearest_O's_metals": "Zn at 1.99 Å (5 O), Zn at 2.06 Å (5 O), In at 2.35 Å (6 O)", "Bader_charge_e": 0.6}], "film's_change": {"furthest_move": "Zn by 1.35 Å", "move_over_0.5_Å": "5 Zn and 3 O", "bonds_broken": "2 In–O and 7 Zn–O", "bonds_made": "1 In–O and 8 Zn–O"}, "over_the_lowest_eV": {"r²SCAN": 0.0, "HSE06": 0.0, "DD-PBE0": 0.0, "HISS": 0.0, "HSE06, relaxed": 0.0}, "share_of_the_defect's_time_in_r²SCAN": {"100 °C": "45%", "400 °C": "20%"}}, {"site": "O 115 (InZn3)", "hydrogen": [{"nearest_O_Å": 0.984, "next_O_Å": 1.92, "between_those_O_Å": 2.91, "nearest_O's_metals": "Zn at 2.00 Å (5 O), Zn at 2.08 Å (5 O), In at 2.32 Å (6 O)", "Bader_charge_e": 0.6}], "film's_change": {"furthest_move": "Zn by 1.19 Å", "move_over_0.5_Å": "3 Zn and 2 O", "bonds_broken": "1 In–O and 4 Zn–O", "bonds_made": "1 In–O and 4 Zn–O"}, "over_the_lowest_eV": {"r²SCAN": 0.03, "HSE06": 0.05, "DD-PBE0": 0.04, "HISS": 0.01, "HSE06, relaxed": 0.04}, "share_of_the_defect's_time_in_r²SCAN": {"100 °C": "12%", "400 °C": "7%"}}, {"site": "O 92 (In3)", "hydrogen": [{"nearest_O_Å": 1.0, "next_O_Å": 1.73, "between_those_O_Å": 2.71, "nearest_O's_metals": "In at 2.18 Å (5 O), In at 2.19 Å (6 O), In at 2.42 Å (5 O)", "Bader_charge_e": 0.63}], "film's_change": {"furthest_move": "O by 0.28 Å"}, "over_the_lowest_eV": {"r²SCAN": 0.13, "HSE06": 0.16, "DD-PBE0": 0.16, "HISS": 0.17, "HSE06, relaxed": 0.17}, "share_of_the_defect's_time_in_r²SCAN": {"100 °C": "41%", "400 °C": "58%"}}], "lowest_way_across_in_r²SCAN": {"steps": 13, "sites": "O 110 (In2Zn2), O 151 (Zn4), O 97 (InZn2), O 147 (In2Zn), O 108 (In2Zn2), O 106 (InAlZn2), O 110 (In2Zn2)"}, "limiting_steps": [{"step": "the proton turns on its O", "top": "a saddle", "sites": ["In3"], "H_moves_Å": 2.84, "film's_change": {"furthest_move": "O by 0.86 Å", "move_over_0.5_Å": "1 O"}, "hydrogen": [{"nearest_O_Å": 0.964, "next_O_Å": 2.18, "between_those_O_Å": 2.84, "nearest_O's_metals": "In at 2.13 Å (6 O), In at 2.18 Å (5 O)", "Bader_charge_e": 0.54}], "atoms_within_3.5_Å_of_the_moving_H_xyz": "H 0.00 0.00 0.00; O -0.85 0.25 -0.39; O 1.11 -1.80 -0.53; In 2.02 -0.09 -1.15; In -2.00 -0.97 0.92; In -0.78 2.12 -1.52; O 1.26 1.88 -1.56; O 0.95 2.42 1.53; O -1.43 0.05 2.74; O -0.60 -2.47 1.82; Zn -0.43 1.78 2.73; O 3.40 0.35 0.25", "imaginary_wavenumber_cm⁻¹": 535, "over_the_lowest_site_eV": {"r²SCAN": 1.34, "HSE06": 1.36, "DD-PBE0": 1.36, "HISS": 1.39, "HSE06, relaxed": 1.38}, "prefactor_from_r²SCAN's_lowest_site_THz": {"100 °C": 230.0, "200 °C": 180.0, "300 °C": 170.0, "400 °C": 160.0}, "share_of_the_network's_resistance_in_r²SCAN": {"100 °C": "32%", "400 °C": "16%"}}, {"step": "the proton moves to another O", "top": "a saddle", "sites": ["In2Zn", "In4"], "H_moves_Å": 1.68, "film's_change": {"furthest_move": "In by 0.73 Å", "move_over_0.5_Å": "1 In and 1 O", "bonds_broken": "1 In–O and 1 Zn–O", "bonds_made": "1 In–O"}, "hydrogen": [{"nearest_O_Å": 1.211, "next_O_Å": 1.25, "between_those_O_Å": 2.42, "nearest_O's_metals": "Zn at 2.07 Å (4 O), In at 2.19 Å (6 O), In at 2.21 Å (6 O)", "Bader_charge_e": 0.6}], "atoms_within_3.5_Å_of_the_moving_H_xyz": "H 0.00 0.00 0.00; O 0.99 -0.67 0.20; O -0.76 0.86 -0.50; In 1.40 0.40 -1.67; In -1.94 -0.41 -1.79; In -1.24 2.06 1.20; In 1.39 -0.21 2.32; O 0.68 1.85 2.00; O -2.57 -1.39 -0.11; O -0.13 -0.71 -2.88; O -0.69 -1.19 2.80; O 2.61 1.64 -0.55; Zn 2.43 -2.16 0.19; In -2.62 -1.05 1.99", "imaginary_wavenumber_cm⁻¹": 987, "over_the_lowest_site_eV": {"r²SCAN": 1.45, "HSE06": 1.53, "DD-PBE0": 1.55, "HISS": 1.66, "HSE06, relaxed": 1.54}, "prefactor_from_r²SCAN's_lowest_site_THz": {"100 °C": 77000.0, "200 °C": 29000.0, "300 °C": 16000.0, "400 °C": 11000.0}, "share_of_the_network's_resistance_in_r²SCAN": {"100 °C": "20%", "400 °C": "15%"}}, {"step": "the proton turns on its O", "top": "a saddle", "sites": ["In4"], "H_moves_Å": 2.04, "film's_change": {"furthest_move": "O by 0.65 Å", "move_over_0.5_Å": "1 O", "bonds_broken": "1 In–O"}, "hydrogen": [{"nearest_O_Å": 0.971, "next_O_Å": 2.18, "between_those_O_Å": 3.03, "nearest_O's_metals": "In at 2.20 Å (5 O), In at 2.26 Å (5 O), In at 2.38 Å (6 O)", "Bader_charge_e": 0.57}], "atoms_within_3.5_Å_of_the_moving_H_xyz": "H 0.00 0.00 0.00; O -0.90 0.29 -0.21; O 1.27 -1.70 0.51; In 1.81 -0.79 -1.30; In -1.15 1.25 1.75; O 0.83 0.89 2.28; In -1.75 -1.42 -1.42; O 1.12 0.70 -2.64; O 2.90 0.56 -0.13; O 0.07 -1.70 -2.45; In -2.03 2.00 -1.41; In 1.56 -1.18 2.60; O -2.34 -2.30 0.31; O -1.65 2.90 0.51", "imaginary_wavenumber_cm⁻¹": 240, "over_the_lowest_site_eV": {"r²SCAN": 1.36, "HSE06": 1.45, "DD-PBE0": 1.46, "HISS": 1.54, "HSE06, relaxed": 1.47}, "prefactor_from_r²SCAN's_lowest_site_THz": {"100 °C": 1100.0, "200 °C": 830.0, "300 °C": 720.0, "400 °C": 660.0}, "share_of_the_network's_resistance_in_r²SCAN": {"100 °C": "20%", "400 °C": "15%"}}, {"step": "the proton moves to another O", "top": "a saddle", "sites": ["InAlZn2", "In2Zn2"], "H_moves_Å": 1.64, "film's_change": {"furthest_move": "In by 0.45 Å", "bonds_broken": "1 In–O and 1 Zn–O", "bonds_made": "1 In–O and 1 Zn–O"}, "hydrogen": [{"nearest_O_Å": 1.193, "next_O_Å": 1.29, "between_those_O_Å": 2.48, "nearest_O's_metals": "Al at 1.78 Å (4 O), Zn at 1.99 Å (4 O), Zn at 2.08 Å (4 O)", "Bader_charge_e": 0.6}], "atoms_within_3.5_Å_of_the_moving_H_xyz": "H 0.00 0.00 0.00; O -1.00 0.54 -0.36; O 1.20 -0.42 0.23; Zn -0.09 0.79 -2.12; O -0.54 -1.94 1.30; Al -1.46 1.73 0.88; O -0.05 1.58 1.87; In -0.17 -2.37 -0.71; In 1.69 1.68 0.66; Zn 0.99 -1.05 2.07; O 1.73 1.34 -1.50; O 0.30 -1.15 -2.47; Zn 2.46 -0.57 -1.39; Zn -2.90 -0.20 -0.82; O -2.06 -1.86 -1.43", "imaginary_wavenumber_cm⁻¹": 956, "over_the_lowest_site_eV": {"r²SCAN": 1.44, "HSE06": 1.47, "DD-PBE0": 1.49, "HISS": 1.57, "HSE06, relaxed": 1.49}, "prefactor_from_r²SCAN's_lowest_site_THz": {"100 °C": 3900.0, "200 °C": 1300.0, "300 °C": 710.0, "400 °C": 470.0}, "share_of_the_network's_resistance_in_r²SCAN": {"100 °C": "2%", "400 °C": "9%"}, "sets_the_barrier_in": ["r²SCAN", "HSE06", "DD-PBE0", "HISS", "HSE06, relaxed"]}], "long-range_barrier_eV": {"r²SCAN": 1.44, "HSE06": 1.47, "DD-PBE0": 1.49, "HISS": 1.57, "HSE06, relaxed": 1.49}, "its_range_across_methods": {"eV": 0.12, "percent_of_their_mean": 8}, "that_barrier_plus_the_lowest_site's_formation_energy_eV": {"r²SCAN": 0.09, "HSE06": 0.22, "DD-PBE0": 0.62, "HISS": 0.62, "HSE06, relaxed": 0.26}, "level_(+1/−1)_between_the_lowest_forms,_with_H⁻_alone_at_−1,_from_the_conduction_edge_eV": {"r²SCAN": 1.03, "HSE06": 0.94, "DD-PBE0": 0.54, "HISS": 0.58, "HSE06, relaxed": 0.9}, "that_level_with_the_lower_of_H⁻_and_a_hydroxyl_beside_two_trapped_electrons_eV": {"r²SCAN": 0.64, "HSE06": 0.52, "DD-PBE0": 0.14, "HISS": 0.29, "HSE06, relaxed": 0.48}, "methods_agree_on_that_one's_sign": true, "diffusivity": {"100 °C": {"log10_of_D_in_cm²/s": {"r²SCAN": -18.6, "HSE06": -19.0, "DD-PBE0": -19.2, "HISS": -20.0, "HSE06, relaxed": -19.2}, "range_in_decades": 1.4, "log10_of_D_at_the_edge": "the same", "proton's_over_deuteron's_in_r²SCAN": 1.3}, "200 °C": {"log10_of_D_in_cm²/s": {"r²SCAN": -15.0, "HSE06": -15.2, "DD-PBE0": -15.3, "HISS": -16.0, "HSE06, relaxed": -15.3}, "range_in_decades": 1.0, "log10_of_D_at_the_edge": "the same", "proton's_over_deuteron's_in_r²SCAN": 1.3}, "300 °C": {"log10_of_D_in_cm²/s": {"r²SCAN": -12.6, "HSE06": -12.8, "DD-PBE0": -12.8, "HISS": -13.4, "HSE06, relaxed": -12.8}, "range_in_decades": 0.7, "log10_of_D_at_the_edge": "the same", "proton's_over_deuteron's_in_r²SCAN": 1.3}, "400 °C": {"log10_of_D_in_cm²/s": {"r²SCAN": -11.0, "HSE06": -11.1, "DD-PBE0": -11.1, "HISS": -11.5, "HSE06, relaxed": -11.1}, "range_in_decades": 0.6, "log10_of_D_at_the_edge": "the same", "proton's_over_deuteron's_in_r²SCAN": 1.3}}, "Arrhenius_fit_of_D": {"activation_energy_eV": {"r²SCAN": 1.27, "HSE06": 1.32, "DD-PBE0": 1.34, "HISS": 1.41, "HSE06, relaxed": 1.35}, "log10_of_D0_in_cm²/s": {"r²SCAN": -1.4, "HSE06": -1.1, "DD-PBE0": -1.0, "HISS": -1.0, "HSE06, relaxed": -0.9}}, "notes": ["The defect was undone at 28 minima of charge +1, and the film gained under 0.05 eV at each."], "run_times": ["rough r²SCAN relaxations of a search, in our DFT code, 34 runs (154 atoms): 37 to 413 s each on 4 vCPUs (AMD EPYC, AMD EPYC 9755, Intel Xeon).", "rough r²SCAN searches for saddles, from guesses or nudged elastic bands, with their descents, in our DFT code, 361 runs (155 atoms): 126 to 3,753 s each on 4 vCPUs (AMD EPYC, AMD EPYC 9755, Intel Xeon).", "rough r²SCAN nudged elastic bands with twice the images, and their saddles and descents, in our DFT code, 4 runs (155 atoms): 380 to 880 s each on 8 vCPUs (AMD EPYC, AMD EPYC 9755).", "r²SCAN relaxation and single point, in our DFT code, 4 runs (155 atoms): 175 to 577 s each on 8 vCPUs (AMD EPYC, AMD EPYC 9755, Intel Xeon).", "single points in HSE06, DD-PBE0, HISS, with the search for lower states, in our DFT code, 8 runs (155 atoms): 40 to 71 s each on one H100.", "HSE06 relaxation and single point, in our DFT code, 3 runs (155 atoms): 26 to 28 s each on one H100.", "the whole cell's rough r²SCAN force constants, by finite differences, in our DFT code, 2 runs (155 atoms): 2,537 to 2,622 s each on 16 vCPUs (AMD EPYC, AMD EPYC 9755).", "the whole cell's rough r²SCAN force constants, by finite differences, in our DFT code, 11 runs (155 atoms): 114 to 197 s each on one H100.", "HSE06 relaxation and single point, in our DFT code (155 atoms): 536 s on 16 vCPUs (AMD EPYC 9755).", "single points in HSE06, DD-PBE0, HISS, with the search for lower states, in our DFT code, 5 runs (155 atoms): 493 to 919 s each on 16 vCPUs (AMD EPYC, AMD EPYC 9755).", "r²SCAN saddle search and single point, in our DFT code, 9 runs (155 atoms): 195 to 330 s each on 8 vCPUs (AMD EPYC, AMD EPYC 9755, Intel Xeon).", "HSE06 saddle search and single point, in our DFT code, 5 runs (155 atoms): 27 to 47 s each on one H100.", "HSE06 saddle search and single point, in our DFT code, 4 runs (155 atoms): 591 to 905 s each on 16 vCPUs (AMD EPYC, AMD EPYC 9755, Intel Xeon 6975P-C).", "the molecule H₂ in each method, in our DFT code (2 atoms): 158 s on 8 vCPUs (AMD EPYC)."]}